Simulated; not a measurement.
{"formula": "InSb", "space_group": "P6_3mc", "property": "vacancy", "of": {"defect": "Sb vacancy", "charge": 0}, "method": {"name": "r²SCAN+rVV10 supercell, relaxed in a fixed cell", "program": "dft", "known_error": "In 25 pure metals the vacancy's energy was 0.3 eV from the measured one on average and up to 1.1 eV off, and five vacancies other than O's in compounds with a gap were 0.2 to 1.1 eV too low; no alloy or metallic compound was checked, and of magnetic compounds only two oxides, whose O vacancies were 0.3 and 0.9 eV too high."}, "notes": ["It is in a supercell of 72 atoms that repeats every 13.8 Å.", "In the compound the chemical potential of Sb is at most its element's, and wherever it is lower, the vacancy costs less by as much.", "Only the neutral defect was calculated, though in a crystal with a gap a charged one may cost less.", "The values leave out spin–orbit coupling.", "The remaining notes are on the crystal's structure and ground state.", "A real form can lie above another if it is made at high pressure or temperature. DFT can also misrank two forms, as r²SCAN puts rutile above anatase, and hcp Co above bcc.", "With spin–orbit coupling a gap in r²SCAN+rVV10 is usually too narrow, so it needn't be nearer the real one than the gap without."], "caution": "The crystal's structure or ground state is in some doubt; see the notes after the results.", "values": {"formation_energy_with_its_atom_put_in_its_element_eV": 2.7, "the_same_with_no_atom_moved_eV": 3.13, "element_as": "rhombohedral Sb (space group R-3m)", "change_of_net_moment_muB": null}, "structure": {"cell": {"a": 4.597, "c": 7.575}, "sites": [["In", "2b", "1/3", "2/3", 0], ["Sb", "2b", "1/3", "2/3", 0.3737]], "relaxed_in": "r²SCAN+rVV10", "starting_structure": "a calculated one from the Materials Project"}, "ground_state": {"method": "r²SCAN+rVV10", "program": "dft", "energy_above_hull_meV_per_atom": 9, "magnetic_order": "none"}, "notes_on_the_results": {"notes": ["The energy with no atom moved is rough, since it adds the gain by relaxing as found on the relaxation's coarser k-points. In the unrelaxed cell, electrons or holes crowd the bands, for which our own rough estimate has taken 0.22 eV off. Without such corrections, relaxing gains 0.60 eV.", "Relaxing moves the nearest atoms: 4 In by between 0.58 Å inwards and 0.47 Å outwards. The distances that shorten by 0.4 Å or more, to under 3.6 Å, are 3 In–In from 4.60 to 3.59 Å.", "It has no moment in this cell, where both spins share an odd number of electrons equally, though a lone vacancy would have at least one unpaired. The crystal's gap in r²SCAN+rVV10 is 0.13 eV, and the vacancy leaves 1.0 electrons in it, about 0.1 eV above the valence band (from −0.1 to 0.6 eV in this cell), and 1.0 empty states in it, about 0.1 eV above the valence band (from −0.1 to 0.6 eV in this cell).", "The final run's finer k-points raised the vacancy's energy by 0.24 eV, which is included. A learned potential (PET-OMat) gave DFT its first guess, and found no other low minimum by pushing the atoms around this vacancy. From the undistorted crystal, DFT reached the same energy.", "The remaining notes are on the crystal's structure and ground state.", "The crystal lies 9 meV per atom above another structure of this formula, a measured one (COD 9008853) in space group F-43m.", "In r²SCAN+rVV10, a gap as narrow as this crystal's is often half the real one, or less."]}, "run_times": {"this_property": ["The learned potential PET-OMat, relaxations of a supercell with a vacancy (71 atoms, 1 defect position): 43 s on 16 vCPUs (AMD EPYC).", "r²SCAN+rVV10 relaxation in a fixed cell, 3 runs (2×2×2 k-mesh): from 52 s (72 atoms, 4 steps) to 2.0 min (71 atoms, 10 steps) on 16 vCPUs (AMD EPYC), summing to 4.6 min.", "r²SCAN+rVV10 single point, 6 runs (71 atoms): from 34 s (2×2×2 k-mesh) to 2.3 min (2×2×2 k-mesh, spin-polarised) on 16 vCPUs, summing to 11 min.", "r²SCAN+rVV10 single point, 2 runs (4 atoms): 6 s (144 k-points) and 8 s (486 k-points) on 4 vCPUs (AMD EPYC).", "Together these used 4.3 vCPU-hours.", "Its runs, timed or not, include those on the perfect crystal, but not any shared ones behind its element's energy."]}}